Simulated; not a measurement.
{"formula": "PbHoCuSe3", "space_group": "Pnma", "property": "orbital make-up of the electronic states", "method": {"name": "r²SCAN, with Löwdin's projections of the states", "program": "our DFT code", "known_error": "In our tests on 61 crystals, our DFT code and VASP agreed within 0.05 eV on a centre and 1 point on a share nine times in ten, but another choice of orbitals often changes a share by 10 to 60% of itself, and typically moves a centre by 0.1 eV, or by 0.3 for an early metal's d and 0.7 for a metal's p."}, "notes": ["Our DFT code projects the states on free atoms' orbitals, made orthogonal by Löwdin's method, and our own script averages over energy, so counts and shares are approximate.", "A shell's centre is the mean energy of the middle 80% of its filled states, over all its element's atoms, and its marks are the means around their 10% and 90% points. Its count includes its share of the bonds, so a formally empty shell has one too.", "Energies are from the valence-band top, and states are counted down to −12 eV, or −17 for Pb 6s, Pb 6p, Ho 5d and Se 4p. A shell may have gaps between its marks, so its centre is a mean and needn't be a level. Weight in a distant band can pull a mark far out, and the centre too.", "The shares of the highest filled and the lowest empty state are means over any states that are degenerate with them. Those within 0.3 eV can differ, since a flatter band nearby can outweigh that state.", "The rest of the states lies in shells that aren't named, such as most elements' outer s, or in no orbital, as between the atoms. Most metals' empty p shells aren't projected on, so their neighbours' counts and shares take in part of that weight.", "The d shell of Ho is wide enough to take in part of the neighbours' states, so its weight in the filled states can be too high.", "These states are calculated without spin–orbit coupling, which would split Pb 6p and Se 4p.", "The remaining notes are on the crystal's structure and ground state.", "Ho is calculated as trivalent, with its 4f electrons held in the core, so their moment and levels are left out. Its PAW file is pslibrary's, regenerated with an added f projector that was set by agreement with VASP.", "r²SCAN puts Cu's and Ag's filled d levels too high, so such a compound's gap is typically 0.6 to 1.1 eV too narrow, and can close.", "With spin–orbit coupling a gap in r²SCAN is usually too narrow, so it needn't be nearer the real one than the gap without.", "The ground state's values with spin–orbit coupling are our DFT code's without it, plus the changes that VASP finds in r²SCAN, since our DFT code can't add it with our PAW files that hold 4f electrons in the core."], "caution": "The crystal's structure or ground state is in some doubt; see the notes after the results.", "structure": {"cell": {"a": 10.564, "b": 4.041, "c": 13.549}, "sites": [["Pb", "4c", 0.2231, 0.25, 0.0042], ["Ho", "4c", 0.4799, 0.25, 0.2432], ["Cu", "4c", 0.2638, 0.25, 0.7212], ["Se", "4c", 0.0873, 0.25, 0.6073], ["Se", "4c", 0.2336, 0.25, 0.329], ["Se", "4c", 0.4534, 0.25, 0.6158]], "relaxed_in": "r²SCAN", "starting_structure": "a calculated one from the Materials Project"}, "values": {"filled_shells": {"Pb 6s": {"electrons_per_atom": 2.0, "centre_eV": -7.82, "lower_mark_eV": -9.2, "upper_mark_eV": -2.6}, "Pb 6p": {"electrons_per_atom": 1.5, "centre_eV": null, "lower_mark_eV": null, "upper_mark_eV": -1.4}, "Ho 5d": {"electrons_per_atom": 1.9, "centre_eV": null, "lower_mark_eV": null, "upper_mark_eV": -1.0}, "Cu 3d": {"electrons_per_atom": 9.7, "centre_eV": -1.92, "lower_mark_eV": -3.3, "upper_mark_eV": -0.7}, "Se 4p": {"electrons_per_atom": 4.7, "centre_eV": -2.79, "lower_mark_eV": -4.6, "upper_mark_eV": -0.8}}, "shares_within_0.3_eV_of_the_valence_band_top_percent": {"Se 4p": 56, "Cu 3d": 36, "Ho 5d": 2, "Pb 6p": 2, "Pb 6s": 2, "the rest": 2}, "shares_within_0.3_eV_of_the_conduction_band_bottom_percent": {"Pb 6p": 46, "Ho 5d": 29, "Se 4p": 10, "Cu 3d": 2, "the rest": 12}, "shares_of_the_highest_filled_state_percent": {"Se 4p": 62, "Cu 3d": 37, "the rest": 1}, "shares_of_the_lowest_empty_state_percent": {"Pb 6p": 47, "Ho 5d": 28, "Se 4p": 9, "Cu 3d": 3, "the rest": 13}}, "ground_state": {"method": "r²SCAN", "program": "our DFT code", "energy_above_hull_meV_per_atom": 0, "magnetic_order_without_4f_moments": "none"}, "notes_on_the_results": {"notes": ["Part of Pb 6p lies far down, among the s bands, which pull its lower mark down to −12.5 eV, and can pull its centre too, which comes out at −4.40 eV, so neither is given as a value.", "Part of Ho 5d lies far down, among the s bands, which pull its lower mark down to −11.9 eV, and can pull its centre too, which comes out at −3.67 eV, so neither is given as a value.", "The remaining notes are on the crystal's structure and ground state.", "The ground state's band edges weren't searched for again with spin–orbit coupling, so its gap with that may be too wide."]}, "run_times": {"this_property": ["Our DFT code, r²SCAN single point with density of states (24 atoms, 54 k-points, 336-point k-mesh for the density of states): 87 s on 16 vCPUs (AMD EPYC)."]}}